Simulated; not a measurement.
{"material": "amorphous Ti₁O₁.₂₂N₀.₅₂ on GaN", "family": "amorphous insulators on GaN and silicon carbide", "design": {"channel": "GaN", "host": "Ti", "guest": null, "share": 0.1, "nitrogen": 0.3}, "what": "one cell of amorphous Ti₁O₁.₂₂N₀.₅₂", "formula": "Ti39N20O48", "method": "Quenched from the melt with the learned potential PET-MAD, which also gave the vibrations, and relaxed with its cell in r²SCAN (our DFT code). The gap with vibrations is from one snapshot, so its difference from the gap at rest is noisy. A gap is at Γ. It passes over one filled level for every 20 anions, and up to as many empty ones that are spread over fewer than ten atoms. Our DFT code is version 0.2.0, and VASP is version 6.6.1, in our patched build r10. PET-MAD gives forces in two ways, as the gradient of its energy and by a quicker direct prediction, which needn't agree with it. This cell was quenched with the gradient, and the glasses in the method's own check against measurements with the direct forces. The optical permittivity is from r²SCAN in VASP.", "check_against_measurements": {"summary": "Barriers for holes were compared with 18 photoemission values from three groups, mostly of simple oxides on GaN. A change of insulator within one group's values was 0.63 eV off, against 1.03 eV for predicting no change, but among the metal oxides alone it was hardly better than predicting no change. Barriers for electrons failed the same check (1.6 eV off, no better than no change), and oxynitrides, the interface's own dipole and the other properties are unchecked.", "properties": {"barrier for holes": {"bar": "missed, with an error in a change of 0.63 eV, where 0.5 was allowed and predicting no change gives 1.03", "least_change_taken_as_resolved": "0.65 eV"}}, "failed": {"barrier for electrons": "an error in a change of 1.63 eV, against a bar of 0.50 and 1.60 for predicting no change"}}, "known_limit": "Against 12 measured cases on GaN and SiC, ten of this method's conduction edges were within about 0.8 eV, as often high as low. MgO's was about 3 eV too low, and that of an oxide of Al and Ti 1.5 eV too high. So a change in the barrier for electrons between insulators was no better than predicting none.", "caveats": ["By our own rule, a cell is partly crystallised if its cations' strongest Bragg peak is over half a perfect crystal's. Glassy ones have 0.15 to 0.4 of it, and some lie between.", "The hybrid's gaps of these glasses can miss those of real films by about 2 eV either way. Silica's is 9.9 eV against a measured 8.9 (Afanas'ev and Stesmans, 2000), and MgO's barriers on GaN are 2.3 eV for holes and 0.1 for electrons, against a measured 1.2 and 2.8 (Supardan and colleagues, 2019)."], "quench_ps": 14.7, "partly_crystallised": false, "density_g_cm3": 3.556, "optical_permittivity_zz": 6.279, "gap_ev": {"r2scan": 2.437, "hse06": 3.383, "dielectric_dependent_pbe0": 3.404, "dielectric_dependent_pbe0_with_vibrations": 3.043}, "cations": {"Ti": {"anions_around": 5.205, "median_bond_angstrom": 1.946}}, "largest_force_left_ev_angstrom": 0.047, "structure_from_learned_potential": {"lattice_angstrom": [[11.192, 0.0, 0.0], [0.0, 11.192, 0.0], [0.0, 0.0, 11.192]], "sites_fractional": [["O", 0.7163, 0.7393, 0.0779], ["Ti", 0.5676, 0.288, 0.8381], ["O", 0.2742, 0.7165, 0.2707], ["O", 0.5207, 0.6225, 0.0078], ["Ti", 0.3397, 0.7629, 0.6392], ["Ti", 0.9834, 0.1459, 0.3332], ["Ti", 0.0963, 0.2471, 0.0573], ["Ti", 0.4103, 0.2958, 0.6142], ["Ti", 0.7565, 0.8501, 0.971], ["Ti", 0.6366, 0.4283, 0.5327], ["N", 0.3115, 0.0341, 0.9166], ["N", 0.373, 0.9788, 0.3682], ["O", 0.957, 0.8694, 0.1788], ["O", 0.2776, 0.3713, 0.588], ["O", 0.0337, 0.6212, 0.5465], ["O", 0.3864, 0.4874, 0.329], ["O", 0.5164, 0.3726, 0.1503], ["Ti", 0.3197, 0.0768, 0.7533], ["O", 0.1993, 0.9133, 0.1545], ["O", 0.6435, 0.1424, 0.2303], ["O", 0.5606, 0.0128, 0.6729], ["O", 0.0192, 0.1176, 0.1656], ["O", 0.4111, 0.8093, 0.0361], ["Ti", 0.8774, 0.3934, 0.2193], ["O", 0.8597, 0.0278, 0.3498], ["N", 0.5169, 0.8139, 0.2838], ["O", 0.6535, 0.4022, 0.3592], ["O", 0.6083, 0.4114, 0.924], ["N", 0.4746, 0.8179, 0.5317], ["N", 0.7543, 0.4731, 0.1513], ["N", 0.8236, 0.0084, 0.0018], ["O", 0.2444, 0.7904, 0.4998], ["Ti", 0.6045, 0.4852, 0.0764], ["Ti", 0.6426, 0.7475, 0.484], ["Ti", 0.7349, 0.1382, 0.3735], ["Ti", 0.1648, 0.1304, 0.525], ["O", 0.4132, 0.2213, 0.7782], ["N", 0.6229, 0.5857, 0.4831], ["O", 0.004, 0.1971, 0.5118], ["Ti", 0.468, 0.9995, 0.5173], ["O", 0.3163, 0.5396, 0.8871], ["Ti", 0.397, 0.6802, 0.9083], ["O", 0.5811, 0.606, 0.2167], ["O", 0.3314, 0.9278, 0.6906], ["N", 0.0397, 0.7787, 0.3737], ["O", 0.8309, 0.0089, 0.7412], ["O", 0.5497, 0.3776, 0.6849], ["Ti", 0.5575, 0.7547, 0.125], ["Ti", 0.2475, 0.5498, 0.2667], ["N", 0.6051, 0.0223, 0.4265], ["Ti", 0.0757, 0.2556, 0.8008], ["Ti", 0.9826, 0.9897, 0.0649], ["Ti", 0.6693, 0.1069, 0.0702], ["N", 0.9058, 0.874, 0.532], ["O", 0.6194, 0.9418, 0.1145], ["Ti", 0.4852, 0.3638, 0.3113], ["Ti", 0.7098, 0.5662, 0.3119], ["O", 0.2625, 0.6115, 0.6405], ["Ti", 0.2678, 0.8934, 0.0047], ["O", 0.7577, 0.1819, 0.5402], ["O", 0.0788, 0.905, 0.9613], ["Ti", 0.3705, 0.8112, 0.3774], ["Ti", 0.5334, 0.9804, 0.266], ["O", 0.779, 0.226, 0.0091], ["N", 0.016, 0.1524, 0.933], ["N", 0.0381, 0.7951, 0.71], ["Ti", 0.7102, 0.0857, 0.663], ["Ti", 0.8511, 0.1468, 0.8912], ["O", 0.4115, 0.0402, 0.1476], ["O", 0.0751, 0.6256, 0.211], ["Ti", 0.3874, 0.1385, 0.0227], ["O", 0.1735, 0.1512, 0.7166], ["N", 0.1526, 0.4988, 0.4008], ["O", 0.0519, 0.389, 0.6565], ["Ti", 0.0186, 0.5978, 0.3833], ["Ti", 0.9157, 0.3112, 0.6012], ["Ti", 0.5737, 0.8395, 0.7232], ["Ti", 0.883, 0.8511, 0.3641], ["Ti", 0.0522, 0.7618, 0.8689], ["Ti", 0.105, 0.784, 0.2236], ["N", 0.1495, 0.3408, 0.9184], ["N", 0.8601, 0.2521, 0.3159], ["N", 0.1595, 0.1428, 0.3584], ["O", 0.2493, 0.1991, 0.1125], ["Ti", 0.1832, 0.5005, 0.9656], ["O", 0.7954, 0.4144, 0.577], ["N", 0.4591, 0.7213, 0.761], ["Ti", 0.294, 0.1118, 0.2677], ["N", 0.7078, 0.785, 0.6424], ["N", 0.7652, 0.7357, 0.3604], ["O", 0.3942, 0.2259, 0.307], ["O", 0.8839, 0.5074, 0.3436], ["Ti", 0.072, 0.8202, 0.5463], ["O", 0.5079, 0.3133, 0.4825], ["O", 0.8775, 0.7893, 0.8756], ["O", 0.1261, 0.9834, 0.5435], ["O", 0.3533, 0.1328, 0.5693], ["Ti", 0.1628, 0.5051, 0.5734], ["O", 0.6941, 0.191, 0.7841], ["O", 0.6332, 0.8723, 0.8711], ["Ti", 0.8659, 0.8463, 0.6912], ["O", 0.2393, 0.7686, 0.8977], ["O", 0.9091, 0.2468, 0.7521], ["O", 0.0662, 0.6066, 0.9215], ["O", 0.2441, 0.4899, 0.1165], ["O", 0.015, 0.365, 0.1316], ["N", 0.5445, 0.1711, 0.9783]]}, "structure_after_r2scan": {"lattice_angstrom": [[11.185, -0.136, -0.306], [-0.136, 10.85, 0.082], [-0.306, 0.082, 11.228]], "sites_fractional": [["O", 0.729, 0.7467, 0.0922], ["Ti", 0.5921, 0.2575, 0.8638], ["O", 0.2591, 0.705, 0.2748], ["O", 0.5429, 0.6331, 0.0019], ["Ti", 0.3373, 0.7542, 0.6444], ["Ti", 0.9946, 0.1683, 0.3326], ["Ti", 0.0935, 0.2482, 0.053], ["Ti", 0.4172, 0.3115, 0.6241], ["Ti", 0.7736, 0.8273, 0.9639], ["Ti", 0.6296, 0.4313, 0.5389], ["N", 0.3013, 0.0338, 0.9223], ["N", 0.3671, 0.9715, 0.3749], ["O", 0.9504, 0.874, 0.1869], ["O", 0.2617, 0.3439, 0.5776], ["O", 0.0258, 0.6017, 0.5661], ["O", 0.3758, 0.4554, 0.3296], ["O", 0.5137, 0.3705, 0.1504], ["Ti", 0.3221, 0.0758, 0.7579], ["O", 0.1923, 0.9296, 0.1821], ["O", 0.6594, 0.1448, 0.225], ["O", 0.5559, 0.9953, 0.6814], ["O", 0.0258, 0.1244, 0.1668], ["O", 0.4105, 0.7955, 0.0576], ["Ti", 0.9108, 0.4527, 0.2008], ["O", 0.8746, 0.0525, 0.3429], ["N", 0.518, 0.8164, 0.3036], ["O", 0.6601, 0.3664, 0.3602], ["O", 0.5995, 0.404, 0.9265], ["N", 0.4672, 0.8036, 0.539], ["N", 0.7637, 0.4868, 0.1462], ["N", 0.8256, 0.9951, 0.0042], ["O", 0.2361, 0.7855, 0.5045], ["Ti", 0.6048, 0.4873, 0.0756], ["Ti", 0.6333, 0.7561, 0.4732], ["Ti", 0.75, 0.2194, 0.3495], ["Ti", 0.1844, 0.1732, 0.5201], ["O", 0.4286, 0.2235, 0.7796], ["N", 0.624, 0.5855, 0.4604], ["O", 0.0212, 0.231, 0.4996], ["Ti", 0.453, 0.9955, 0.5351], ["O", 0.3257, 0.533, 0.9091], ["Ti", 0.4018, 0.6814, 0.9185], ["O", 0.58, 0.6027, 0.2152], ["O", 0.3241, 0.9256, 0.6896], ["N", 0.037, 0.7865, 0.3804], ["O", 0.809, 0.005, 0.7309], ["O", 0.5291, 0.4338, 0.6649], ["Ti", 0.5673, 0.7623, 0.1383], ["Ti", 0.2409, 0.5326, 0.279], ["N", 0.5946, 0.0325, 0.454], ["Ti", 0.0773, 0.2484, 0.7962], ["Ti", 0.9885, 0.9934, 0.0671], ["Ti", 0.6754, 0.0866, 0.0712], ["N", 0.9079, 0.8897, 0.5289], ["O", 0.6123, 0.9413, 0.1365], ["Ti", 0.4844, 0.3357, 0.3069], ["Ti", 0.7174, 0.5805, 0.3165], ["O", 0.2659, 0.594, 0.6509], ["Ti", 0.2723, 0.8957, 0.0269], ["O", 0.786, 0.1899, 0.5174], ["O", 0.0851, 0.8828, 0.99], ["Ti", 0.3679, 0.8013, 0.3821], ["Ti", 0.5292, 0.997, 0.291], ["O", 0.7486, 0.2089, 0.9435], ["N", 0.012, 0.1377, 0.9331], ["N", 0.0498, 0.8171, 0.7082], ["Ti", 0.695, 0.0863, 0.6197], ["Ti", 0.8527, 0.1163, 0.8684], ["O", 0.3932, 0.0135, 0.1368], ["O", 0.0314, 0.6163, 0.2141], ["Ti", 0.3803, 0.1386, 0.0328], ["O", 0.1768, 0.1484, 0.7199], ["N", 0.1413, 0.4986, 0.4089], ["O", 0.0526, 0.3818, 0.677], ["Ti", 0.0109, 0.6052, 0.4071], ["Ti", 0.9076, 0.3103, 0.5989], ["Ti", 0.582, 0.8266, 0.7245], ["Ti", 0.8826, 0.8726, 0.3609], ["Ti", 0.0651, 0.7608, 0.8641], ["Ti", 0.0866, 0.7787, 0.2281], ["N", 0.1622, 0.3284, 0.9158], ["N", 0.8861, 0.2902, 0.2907], ["N", 0.178, 0.1711, 0.3548], ["O", 0.2491, 0.1994, 0.1182], ["Ti", 0.1832, 0.4937, 0.9656], ["O", 0.7904, 0.4199, 0.59], ["N", 0.4562, 0.7206, 0.7691], ["Ti", 0.2735, 0.0837, 0.2599], ["N", 0.7085, 0.7772, 0.6333], ["N", 0.7582, 0.7511, 0.3539], ["O", 0.4257, 0.1796, 0.2878], ["O", 0.874, 0.5171, 0.359], ["Ti", 0.0846, 0.8557, 0.5472], ["O", 0.5059, 0.3065, 0.4896], ["O", 0.8899, 0.7776, 0.8643], ["O", 0.1335, 0.0124, 0.5306], ["O", 0.3589, 0.1345, 0.5778], ["Ti", 0.1571, 0.4921, 0.5838], ["O", 0.6589, 0.2085, 0.7119], ["O", 0.6398, 0.8576, 0.8778], ["Ti", 0.8687, 0.8464, 0.6807], ["O", 0.2461, 0.7727, 0.9063], ["O", 0.9061, 0.2261, 0.7403], ["O", 0.0702, 0.5962, 0.9004], ["O", 0.2176, 0.4836, 0.1259], ["O", 0.0025, 0.3738, 0.0907], ["N", 0.5416, 0.1478, 0.9875]]}, "run_times": ["r²SCAN and HSE06 on the channel's crystal in our DFT code (4 atoms): 11 s on 16 vCPUs (Intel Xeon).", "melt and quench of the insulator on the channel with PET-MAD, 10 runs (291 atoms): 751 to 1,972 s each on 16 vCPUs (AMD EPYC, Intel Xeon).", "r²SCAN relaxation of the stack in our DFT code, 10 runs (381 atoms): 341 to 791 s each on 16 vCPUs (AMD EPYC).", "melt, quench and vibrations of the glass with PET-MAD, on its energy's gradient, 6 runs (107 atoms): 3,206 to 3,387 s each on 4 vCPUs (AMD EPYC).", "r²SCAN relaxation of the glass in our DFT code, 6 runs (107 atoms): 161 to 536 s each on 16 vCPUs (AMD EPYC, Intel Xeon).", "levels of the glass in our DFT code, once with HSE06 and twice with dielectric-dependent PBE0, 6 runs (107 atoms): 303 to 820 s each on 16 vCPUs (AMD EPYC, Intel Xeon)."]}